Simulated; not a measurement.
{"formula": "BaCu6Ge2S8", "space_group": "Pbcm", "property": "point defect", "of": {"defect": "F on S's site", "site": ["S", "4d", 0.4219, 0.7716, 0.25]}, "method": {"name": "HSE06 supercell at one k-point, with the atoms held where r²SCAN left them after a search in PBEsol, and corrected for its size", "program": "VASP 6.6.1, with our DFT code for the band gap and the permittivities, and pydefect 0.10.1 for the correction"}, "notes": ["Only the nearest neighbours are listed, so longer bonds may be left out.", "The remaining notes are on the crystal's structure and ground state.", "r²SCAN puts Cu's and Ag's filled d levels too high, so such a compound's gap is typically 0.6 to 1.1 eV too narrow, and can close."], "structure": {"cell": {"a": 6.109, "b": 11.979, "c": 17.485}, "sites": [["Ba", "4d", 0.0693, 0.2281, 0.25], ["Cu", "8e", 0.0517, 0.0042, 0.6285], ["Cu", "8e", 0.4424, 0.5926, 0.5469], ["Cu", "8e", 0.4924, 0.2059, 0.1247], ["Ge", "4c", 0.0082, 0.25, 0], ["Ge", "4d", 0.4566, 0.9573, 0.25], ["S", "4d", 0.1903, 0.4962, 0.25], ["S", "4d", 0.4219, 0.7716, 0.25], ["S", "8e", 0.2251, 0.63, 0.0556], ["S", "8e", 0.2285, 0.1656, 0.584], ["S", "8e", 0.3128, 0.0269, 0.1404]], "relaxed_in": "r²SCAN", "starting_structure": "a calculated one from the Materials Project"}, "values": {"host_band_gap_eV": 2.09, "stable_charges": [1, -1], "transition_levels": [{"charges": "+1/-1", "above_valence_band_eV": 1.12, "below_conduction_band_eV": 0.97}]}, "ground_state": {"method": "r²SCAN", "program": "our DFT code", "energy_above_hull_meV_per_atom": 24, "magnetic_order": "none"}, "notes_on_the_results": {"notes": ["Charges from +1 to −1 were calculated, in a supercell of 136 atoms whose images lie 12.2 Å apart. There, at one mean-value k-point, away from Γ, VASP relaxed 13 defect structures with PBEsol, and then, with r²SCAN, the best at each charge that the defect held. A relaxation stops, often at its first step in the second functional, once it is predicted to gain under 4 meV more in the first or 8 meV in the second, and that gain is counted. One that runs out of steps may have up to 50 meV left. The size correction (after Kumagai and Oba) uses a static permittivity of 11.2 to 12.6 by axis. Of three sites it is on the one that is lowest at a charge of +1, by 0.46 and 0.72 eV in PBEsol. Its other charges were started only there, and on another site its levels may differ. Of the five sites that S has, only three were calculated.", "VASP then ran HSE06 on three of the defect's structures and on the perfect cell, with the atoms held. Those are the states that were stable in r²SCAN or might become so, and the hybrid hasn't tested any other charge. The valence-band top is the perfect cell's highest level, moved by r²SCAN's step from its k-point to the true top, and the gap of 2.1 eV is HSE06's by our DFT code.", "As the Fermi level rises through the gap, the defect's charge goes from +1 to −1. (+1/−1) lies 1.12 eV above the valence-band top and 0.97 eV below the conduction-band bottom. It takes more than one electron at once (negative U), and there the charge 0 lies 0.74 eV higher.", "Counting from the valence-band top, the study from r²SCAN's energies, in the same gap, has (+1/−1) at 1.10 eV.", "At a charge of +1, it has 1 Ge at 1.86 Å and 2 Ba at 2.81 to 3.32 Å, where S had 1 Ge at 2.23 Å, 2 Cu at 2.39 Å and 2 Ba at 3.05 to 3.15 Å (of which 2 Cu are now 3.33 to 3.36 Å away), and lies 0.6 Å off the site. At a charge of −1, it has 1 Cu at 2.28 Å and 2 Ba at 2.61 to 2.65 Å, where S had 1 Ge at 2.23 Å, 2 Cu at 2.39 Å and 2 Ba at 3.05 to 3.15 Å (of which 1 Cu is now 3.17 Å away and 1 Ge is now 2.94 Å away), and lies 1.0 Å off the site."], "on_the_method": {"known_error": "Twenty donors' levels were 0.13 eV from measured ones on average, but the eight deeper than 0.1 eV were 0.3 off and the worst 1.2."}}, "run_times": {"this_property": ["Our DFT code, r²SCAN single point (68 atoms, 8 k-points): 21 s on 16 vCPUs (AMD EPYC).", "Our DFT code, HSE06 single point with band energies (68 atoms, 4 k-points, bands at 3 k-points): 11 min on 32 vCPUs (AMD EPYC).", "Our DFT code, r²SCAN single point with band energies (68 atoms, 20 k-points, bands at 4 k-points): 33 s on 16 vCPUs (AMD EPYC).", "Our DFT code, r²SCAN DFPT Γ-point phonons, permittivity and Born charges with their ground state (68 atoms, 24 k-points, further k-points of its own for the field's response): 22 min on 16 vCPUs (AMD EPYC).", "pydefect, finite-size charge corrections, 17 runs: 2 to 7 s each on 4 vCPUs, summing to 47 s.", "Its runs, timed or not, include those on the perfect crystal, and the semilocal search for the defect's structures."]}}